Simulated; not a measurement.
{"formula": "La4TiO4Se4", "space_group": "C2/m", "property": "effective masses", "method": {"name": "r²SCAN without spin–orbit coupling or phonons, as the bare bands' conductivity masses, averaged over each edge's carriers at 300 K", "program": "The DFT code and BoltzTraP2 26.3.1"}, "notes": ["A carrier's mass is the harmonic mean over directions.", "The distance to the next band is the least at one k-point, among the states within 0.1 eV of the edge.", "Values are capped at 50 mₑ. A heavier mass is only rough, and the interpolation's noise can make it far too light.", "Coordinates of k are in the reciprocal axes of the conventional cell."], "caution": "Some of these results are doubtful; see the notes after them.", "structure": {"cell": {"a": 16.536, "b": 3.924, "c": 10.017, "beta": 117.81}, "sites": [["La", "4i", 0.2245, 0, 0.3222], ["La", "4i", 0.4762, 0, 0.6724], ["Ti", "2a", 0, 0, 0], ["O", "4i", 0.0497, 0, 0.2126], ["O", "4i", 0.3176, 0, 0.5914], ["Se", "4i", 0.1154, 0, 0.6292], ["Se", "4i", 0.3854, 0, 0.9823]], "relaxed_in": "r²SCAN", "starting_structure": "a calculated one, made by putting other elements into a structure from the Materials Project or the Crystallography Open Database and relaxing it with the learned potential PET-OMat"}, "values": {"electron_mass_mₑ": 0.85, "electron_masses_by_direction_mₑ": {"along b": 0.29, "at 8° from the normal to the bc plane": 9.6, "at 8° from c": "over 50"}, "electron_density_of_states_mass_mₑ": 2.9, "effective_density_of_conduction_states_at_300_K_per_cm3": 1.2e+20, "conduction_bottom_at": "Γ", "distance_to_the_next_conduction_band_eV": 1.11, "hole_mass_mₑ": 1.5, "hole_masses_by_direction_mₑ": {"at 8° from the normal to the bc plane": 0.61, "along b": 5.5, "at 8° from c": 5.7}, "hole_density_of_states_mass_mₑ": 4.1, "effective_density_of_valence_states_at_300_K_per_cm3": 2.1e+20, "valence_top_at": "near k = (1, 0.07, 0)", "distance_to_the_next_valence_band_eV": 0.09}, "ground_state": {"method": "r²SCAN", "program": "dft", "energy_above_hull_meV_per_atom": 17, "magnetic_order": "none"}, "notes_on_the_results": {"notes": ["Electrons, whose edge lies at Γ: 0.29 mₑ along b, 9.63 at 8° from the normal to the bc plane and 87 at 8° from c, with a harmonic mean of 0.85. Their density-of-states mass, with all bands and valleys, is 2.89 mₑ. At the edge's own wavevector, the next band lies 1.20 eV higher. Among the states within 0.1 eV of the edge, that vertical distance falls to about 1.11 eV.", "With spin–orbit coupling the valence top is at Γ, so the holes' masses may differ from these.", "The gap of these bands, 0.83 eV, is well under HSE06's with spin–orbit coupling, 1.43, so a light band's mass is probably too light.", "The remaining notes are on the crystal's structure and ground state.", "At its size, the gap in r²SCAN is typically 20 to 40% too narrow, by our tests, and can be under half the real one."], "on_the_method": {"known_error": "These bands' gap is far from HSE06's, which our tests don't cover, and a light band's mass can then be off by a factor of two or more."}}, "run_times": {"this_property": ["r²SCAN single point with band energies, 6 runs (13 atoms, 81 k-points): from 13 s (bands at 60 k-points) to 21 s (bands at 320 k-points) on 16 vCPUs (AMD EPYC), summing to 1.7 min.", "BoltzTraP2, band interpolation and Boltzmann transport (13 atoms, 5 bands, 655 irreducible k-points): 32 s on 4 vCPUs (AMD EPYC).", "Together these used 29 vCPU-minutes."]}}